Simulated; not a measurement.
{"formula": "CuVO3", "space_group": "Cm", "property": "electric field gradients and quadrupole couplings", "method": {"name": "r²SCAN", "program": "dft", "known_error": "In our tests on 74 crystals, 83 quadrupole couplings of various elements lay typically 10% from the measured ones, and within 25% four times in five, though small ones can be far off."}, "notes": ["The gradients are for atoms at rest. Vzz is the tensor's principal value of largest size. A coupling is the size of eQVzz/h, for the isotope's tabulated quadrupole moment Q (Stone, IAEA, INDC(NDS)-0833, 2021). A site's number counts its element's sites in the structure's order.", "The remaining notes are on the crystal's structure and ground state.", "r²SCAN binds monovalent Cu in oxides too weakly against divalent Cu and the metal, by about 0.1 eV for each Cu atom in our test against measurement. So it makes Cu₂O unstable against CuO and Cu, though the real one is stable.", "r²SCAN puts Cu's and Ag's filled d levels too high, so such a compound's gap is typically 0.8 to 1.5 eV too narrow, and can close."], "caution": "Some of these results are doubtful; see the notes after them.", "structure": {"cell": {"a": 10.752, "b": 3.154, "c": 4.586, "beta": 110.37}, "sites": [["Cu", "2a", 0, 0, 0], ["V", "2a", 0.3313, 0, 0.3784], ["O", "2a", 0.1842, 0, 0.1037], ["O", "2a", 0.4471, 0, 0.2086], ["O", "2a", 0.853, 0, 0.5942]], "relaxed_in": "r²SCAN", "starting_structure": "a calculated one from the Materials Project"}, "values": {"sites": {"Cu": {"Vzz_1e21_V_per_m2": 3.72, "asymmetry": 0.91, "Vzz_axis": "along b", "isotope": "63Cu", "quadrupole_coupling_size_MHz": 19.8, "highest_NQR_line_MHz": 11.2}, "V": {"Vzz_1e21_V_per_m2": 3.82, "asymmetry": 0.94, "isotope": "51V", "quadrupole_coupling_size_MHz": 4.8, "highest_NQR_line_MHz": 0.931}, "O1": {"Vzz_1e21_V_per_m2": -3.39, "asymmetry": 0.98, "isotope": "17O", "quadrupole_coupling_size_MHz": 2.1, "highest_NQR_line_MHz": 0.557}, "O2": {"Vzz_1e21_V_per_m2": -4.92, "asymmetry": 0.29, "isotope": "17O", "quadrupole_coupling_size_MHz": 3.04, "highest_NQR_line_MHz": 0.899}, "O3": {"Vzz_1e21_V_per_m2": -4.57, "asymmetry": 0.25, "isotope": "17O", "quadrupole_coupling_size_MHz": 2.83, "highest_NQR_line_MHz": 0.838}}}, "ground_state": {"method": "r²SCAN", "program": "dft", "energy_above_hull_meV_per_atom": 49, "magnetic_order": "none"}, "notes_on_the_results": {"notes": ["By Löwdin's projections, Cu's d orbitals hold 9.61 electrons, and dxy + dx²−y² − (dxz + dyz)/2 − dz² is −0.01, with z along the axis of Vzz. These counts move charge from anions to cations, so they compare only between sites with like neighbours, and to about 0.03 electron. A positive imbalance makes Vzz more positive, but uneven p orbitals, which aren't counted, often outweigh it.", "Where the asymmetry is near 1, Vzz's sign and axis say little.", "The remaining notes are on the crystal's structure and ground state.", "The crystal lies 49 meV per atom above another structure of this formula, one from the Materials Project in space group R-3."]}, "run_times": {"this_property": ["r²SCAN single point with electric field gradients (5 atoms, 512 k-points): 15 s on 4 vCPUs (AMD EPYC).", "r²SCAN single point (5 atoms, 512 k-points): 19 s on 4 vCPUs (AMD EPYC).", "Together these used 2.3 vCPU-minutes."]}}